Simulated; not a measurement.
{"formula": "Pd12Cu3Ga", "space_group": "P4/mmm", "property": "Bader charges", "method": {"name": "r²SCAN, with Bader's analysis of the density", "program": "our DFT code", "known_error": "In our tests on over 100 crystals, our DFT code's and VASP's mean charges of an element differed by 0.01 e in the median, and by about 0.3 e at most, in perchlorates, where our DFT code's match a calculation with all the electrons."}, "notes": ["Sites are numbered by element in the order of the structure's list, and are given only where an element's atoms differ by 0.05 e or more.", "A Bader charge is not an oxidation state: in a salt it's usually smaller, and in an alloy it also counts how the atoms share the space.", "Our own script averages the atoms' charges, and gives any maximum of the density on a bond between two like atoms of a non-metal or metalloid to those atoms.", "Electrons between the atoms, as in an electride, count as an atom's unless the density has a maximum there."], "structure": {"cell": {"a": 3.859, "c": 15.317}, "sites": [["Pd", "1a", 0, 0, 0], ["Pd", "1b", 0, 0, 0.5], ["Pd", "2g", 0, 0, 0.2483], ["Pd", "4i", 0, 0.5, 0.1241], ["Pd", "4i", 0, 0.5, 0.3738], ["Cu", "1c", 0.5, 0.5, 0], ["Cu", "2h", 0.5, 0.5, 0.249], ["Ga", "1d", 0.5, 0.5, 0.5]], "relaxed_in": "r²SCAN", "starting_structure": "a calculated one from the Alexandria database"}, "values": {"mean_charges_e": {"Pd": -0.14, "Cu": 0.31, "Ga": 0.71}, "charges_of_unlike_sites_e": {"Pd1": -0.1, "Pd2": -0.21, "Pd3": -0.12, "Pd4": -0.11, "Pd5": -0.17}, "mean_basin_volumes_Å3": {"Pd": 15.2, "Cu": 11.2, "Ga": 11.7}}, "ground_state": {"method": "r²SCAN", "program": "our DFT code", "energy_above_hull_meV_per_atom": 27, "magnetic_order": "none"}, "run_times": {"this_property": ["Our DFT code, r²SCAN single point with Bader charges (16 atoms, 864 k-points): 19 s on 16 vCPUs (AMD EPYC)."]}}